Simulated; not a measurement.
{"material": "Al3Li", "structure_type": "L12", "space_group": "Pm-3m (221)", "method": "Plane-wave PAW DFT, on a perfect, fully ordered crystal. r²SCAN, PBEsol and RPBE each relaxed it at 0 K within its space group, and searched its primitive cell for a lower electronic or magnetic state. Each keeps its own lattice. The main method is r²SCAN, whose lattice and moments any further method takes, with no such search. Spin–orbit coupling is left out unless it's named. Each film or square line is a flawless single crystal at 295 K, with the bulk's bands, and with walls that are assumed to scatter every electron diffusely. Grain boundaries, liners, surface states and confinement are left out, so the narrowest widths only show that model's limit. It's solved in the relaxation-time approximation, in which each state takes the transport time of the nearest patch of the Fermi surface in the bulk's full Boltzmann solution for scattering by phonons. A mean is over 192 evenly spread orientations, as for long grains in series.", "lab_check": "This model passed its lab check on elemental metals' films. With diffuse faces the main method differed from 16 measured rises in resistivity of thin single-crystal films, of 6 elemental metals and nearly all from one laboratory, by 39% on average (12 too low), where our limit for passing is 50%, and gave about half of the one magnet's. It differed from 12 less certain values by a factor of 1.5 on average. An earlier study of this model missed a stricter limit on more films. Lines are unchecked. No compound has a firm check.", "conventional_cell_by_method": {"r²SCAN": {"a_A": 4.0009}, "PBEsol": {"a_A": 4.0003}, "RPBE": {"a_A": 4.0551}}, "primitive_cell_in_r²SCAN": {"vectors_A": [[4.0009, 0.0, 0.0], [0.0, 4.0009, 0.0], [0.0, 0.0, 4.0009]], "fractional_sites": [["Li", 0.0, 0.0, 0.0], ["Al", 0.5, 0.5, 0.0], ["Al", 0.5, 0.0, 0.5], ["Al", 0.0, 0.5, 0.5]]}, "largest_difference_from_a_fuller_solution_on_the_Cartesian_axes_at_5_to_20_nm_percent": {"r²SCAN": 1.1, "PBEsol": 1.2, "RPBE": 1.2}, "widths_nm": [2, 3, 4, 5, 7, 10, 15, 20, 30, 50], "mean_resistivity_uohm_cm": {"r²SCAN": {"bulk": 4.58, "film": [20.6, 15.9, 13.5, 11.9, 9.98, 8.46, 7.2, 6.54, 5.87, 5.32], "line": [43.6, 30.8, 24.4, 20.5, 16.0, 12.6, 9.87, 8.5, 7.13, 6.05]}, "PBEsol": {"bulk": 4.67, "film": [20.4, 15.8, 13.4, 11.8, 9.95, 8.46, 7.22, 6.58, 5.91, 5.38], "line": [42.8, 30.3, 24.0, 20.2, 15.8, 12.5, 9.82, 8.48, 7.15, 6.09]}, "RPBE": {"bulk": 5.04, "film": [21.3, 16.6, 14.0, 12.4, 10.5, 8.93, 7.66, 6.99, 6.31, 5.77], "line": [44.2, 31.4, 24.9, 21.0, 16.5, 13.0, 10.3, 8.94, 7.57, 6.49]}}, "least_and_most_of_the_orientations_tried_in_r²SCAN_uohm_cm": {"film": {"5 nm": [10.6, 13.0], "10 nm": [7.9, 9.01], "20 nm": [6.33, 6.77]}, "line": {"5 nm": [17.8, 21.9], "10 nm": [11.5, 13.2], "20 nm": [8.12, 8.75]}}, "by_top_face_in_r²SCAN_uohm_cm": {"(001), with the current along [100]": {"film": {"5 nm": 11.1, "10 nm": 8.14, "20 nm": 6.42}, "line": {"5 nm": 21.8, "10 nm": 13.1, "20 nm": 8.65}}, "(001), with the current at right angles to [100]": {"film": {"5 nm": 11.1, "10 nm": 8.14, "20 nm": 6.42}, "line": {"5 nm": 21.8, "10 nm": 13.1, "20 nm": 8.65}}, "(110), with the current along [001]": {"film": {"5 nm": 13.0, "10 nm": 9.01, "20 nm": 6.77}, "line": {"5 nm": 21.9, "10 nm": 13.1, "20 nm": 8.73}}, "(110), with the current at right angles to [001]": {"film": {"5 nm": 11.6, "10 nm": 8.43, "20 nm": 6.55}, "line": {"5 nm": 17.8, "10 nm": 11.5, "20 nm": 8.14}}, "(111), with the current along [10-1]": {"film": {"5 nm": 10.7, "10 nm": 7.91, "20 nm": 6.33}, "line": {"5 nm": 17.9, "10 nm": 11.5, "20 nm": 8.12}}, "(111), with the current at right angles to [10-1]": {"film": {"5 nm": 10.7, "10 nm": 7.91, "20 nm": 6.33}, "line": {"5 nm": 20.7, "10 nm": 12.7, "20 nm": 8.55}}}, "mean_resistivity_of_a_10_nm_line": {"range_across_methods_as_percent_of_their_mean": 4.4, "over_copper's_in_the_same_functional": {"r²SCAN": 1.55, "PBEsol": 1.55, "RPBE": 1.5}}, "mean_resistivity_of_a_5_nm_line": {"range_across_methods_as_percent_of_their_mean": 3.8, "over_copper's_in_the_same_functional": {"r²SCAN": 1.41, "PBEsol": 1.41, "RPBE": 1.36}}, "run_times": ["r²SCAN relaxation of the crystal, with a search for lower electronic states, in the DFT code (4 atoms): 13 s on 16 vCPUs (AMD EPYC).", "PBEsol relaxation of the crystal, with a search for lower electronic states, in the DFT code (4 atoms): 14 s on 32 vCPUs (AMD EPYC).", "RPBE relaxation of the crystal, with a search for lower electronic states, in the DFT code (4 atoms): 18 s on 32 vCPUs (AMD EPYC).", "r²SCAN phonons and phonon-limited resistivity, in the DFT code (4 atoms): 167 s on 32 vCPUs (AMD EPYC).", "PBEsol phonons and phonon-limited resistivity, in the DFT code (4 atoms): 124 s on 32 vCPUs (AMD EPYC).", "RPBE phonons and phonon-limited resistivity, in the DFT code (4 atoms): 119 s on 32 vCPUs (AMD EPYC)."]}